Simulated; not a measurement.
{"formula": "Li2PdSb", "space_group": "F-43m", "property": "surface energy and work function", "of": {"face": "(1 0 0)", "terminations": ["LiPd, with LiSb at 1.59 Å beneath it as cut", "LiSb, with LiPd at 1.59 Å beneath it as cut"]}, "method": {"name": "r²SCAN on a slab", "program": "dft", "known_error": "In our r²SCAN tests, work functions were 0.2 eV too low on average and up to 0.7 (37 faces of 16 crystals), and five elements' mean surface energies within 21% of measurement; compounds' are untested."}, "notes": ["The surface stress is rough: in our test on one face of a metal, it went from 0.8 to 1.9 N/m with the mesh and the thickness.", "The cut breaks 19.9 Li–Pd (2.75 to 3.17 Å), 19.9 Li–Sb (2.75 to 3.17 Å), 9.9 Li–Li (2.75 Å) and 9.9 Pd–Sb (2.75 Å) bonds per nm², for the two new faces together.", "The slab's two sides differ, so its energy and stress are their means, and any pair of numbers is in the order of the terminations.", "The slab is bare and stoichiometric. A learned potential (PET-OMat) chose its cut and starting positions, from which r²SCAN relaxed it, with its middle held. A reconstruction may have been missed, and no other thickness was tried.", "The values leave out spin–orbit coupling."], "values": {"mean_surface_energy_J_per_m2": 0.9, "work_function_eV": [3.23, 4.1], "mean_tensile_surface_stress_averaged_over_directions_N_per_m": 0.7, "outer_atoms_move_out_from_slab_middle_A": [{"Li": 0.22, "Pd": -0.28}, {"Li": 0.17, "Sb": -0.06}]}, "structure": {"cell": {"a": 6.343}, "sites": [["Li", "4a", 0, 0, 0], ["Li", "4c", 0.25, 0.25, 0.25], ["Pd", "4b", 0.5, 0.5, 0.5], ["Sb", "4d", 0.75, 0.75, 0.75]], "relaxed_in": "r²SCAN", "starting_structure": "a calculated one from the Materials Project", "slab": {"atoms": 20, "thickness_A": 15.9, "surface_cell": {"a": 4.49, "b": 4.49, "gamma": 90.0}}}, "ground_state": {"method": "r²SCAN", "program": "dft", "energy_above_hull_meV_per_atom": 0, "magnetic_order": "none"}, "notes_on_the_results": {"notes": ["Another cut of this face gives 0.94 J/m², as the mean of its two sides.", "Another cut of this face gives 0.95 J/m²."]}, "run_times": {"this_property": ["The learned potential PET-OMat, first guess at the structure, which DFT may not use (4 atoms): 8 s on 4 vCPUs (AMD EPYC).", "The learned potential PET-OMat, screening and relaxations of candidate slabs, 3 runs (at most 112 atoms): from 20 s (1 face) to 1.8 min (8 faces) on 16 vCPUs (AMD EPYC), summing to 2.6 min.", "r²SCAN relaxation in a fixed cell, 5 runs (cell with vacuum, 4 steps): from 9 s (16 atoms, 81 k-points) to 55 s (40 atoms, 45 k-points) on 16 vCPUs (AMD EPYC), summing to 2.3 min.", "r²SCAN single point, 6 runs: from 11 s (16 atoms, 169 k-points, cell with vacuum) to 82 s (8 atoms, 1,911 k-points) on 16 vCPUs, summing to 4.0 min.", "r²SCAN single point, 4 runs: from 69 s (4 atoms, 3,042 k-points) to 2.3 min (4 atoms, 3,393 k-points) on 4 vCPUs (Intel Xeon), summing to 6.8 min.", "Together these used 2.8 vCPU-hours.", "These runs were for 5 cuts of its faces together."]}}